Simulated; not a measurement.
{"formula": "Y6Cu11O24", "space_group": "P-1", "property": "magnetic ground state among collinear orders", "method": {"name": "r²SCAN", "program": "dft", "known_error": "On insulators without a U in our tests, it told rightly whether a magnet has a net moment or is an antiferromagnet in 124 of 135, missed measured ordered moments by 0.4 μB on average, and gave an order to 9 of 22 that really have none. Its competing phases and elements may have used any of our builds. Put on one zero, their energies agreed within 0.13 meV per atom in nine of ten, but about one magnetic run in fifty ended in another state."}, "notes": ["The moments are spins alone, and a site's is that within a sphere whose radius is about 0.4 of its atom's shortest bond.", "A label such as Cu1 counts that element's sites, in the structure's order."], "caution": "Some of these results are doubtful; see the notes after them.", "structure": {"cell": {"a": 6.263, "b": 8.087, "c": 9.902, "alpha": 113.96, "beta": 97.44, "gamma": 91.1}, "sites": [["Y", "2i", 0.0737, 0.7114, 0.1769], ["Y", "2i", 0.247, 0.6301, 0.5007], ["Y", "2i", 0.4247, 0.0381, 0.829], ["Cu", "1a", 0, 0, 0], ["Cu", "1e", 0.5, 0.5, 0], ["Cu", "1f", 0.5, 0, 0.5], ["Cu", "2i", 0.1585, 0.1629, 0.3397], ["Cu", "2i", 0.1614, 0.6704, 0.8383], ["Cu", "2i", 0.3299, 0.3359, 0.6657], ["Cu", "2i", 0.337, 0.3364, 0.1652], ["O", "2i", 0.0122, 0.3566, 0.3399], ["O", "2i", 0.0339, 0.003, 0.8174], ["O", "2i", 0.0409, 0.2931, 0.6188], ["O", "2i", 0.0642, 0.3844, 0.082], ["O", "2i", 0.2921, 0.0811, 0.0565], ["O", "2i", 0.3004, 0.9305, 0.5869], ["O", "2i", 0.3039, 0.32, 0.8421], ["O", "2i", 0.3113, 0.9662, 0.328], ["O", "2i", 0.3329, 0.7005, 0.0141], ["O", "2i", 0.3601, 0.3382, 0.4847], ["O", "2i", 0.3755, 0.5925, 0.2785], ["O", "2i", 0.3904, 0.7169, 0.7565]], "relaxed_in": "r²SCAN", "starting_structure": "a calculated one from the Materials Project"}, "values": {"magnetic_order": "ferromagnetic", "kind_of_order_is_decided_in_this_method": false, "net_moment_μB_per_formula_unit": 3.0, "magnetisation_T": 0.077, "site_moments_μB": {"Cu1": 0.19, "Cu2": 0.53, "Cu4": 0.04, "Cu5": 0.11, "Cu7": 0.46, "O4": 0.07, "O5": 0.06, "O7": 0.06, "O9": 0.07, "O11": 0.06, "O12": 0.07}, "list_of_orders": [{"order": "spins opposed in all of the Cu2–Cu7 pairs at 2.76 Å, all of the Cu1–Cu7 pairs at 5.09 Å and none of the Cu7–Cu7 pairs at 6.10 Å", "energy_meV_per_magnetic_atom": -1.2}, {"order": "spins opposed in none of the Cu2–Cu7 pairs at 2.76 Å, none of the Cu1–Cu7 pairs at 5.09 Å and all of the Cu7–Cu7 pairs at 6.10 Å", "energy_meV_per_magnetic_atom": 0.0}, {"order": "parallel spins", "energy_meV_per_magnetic_atom": 0}]}, "ground_state": {"method": "r²SCAN", "program": "dft", "energy_above_hull_meV_per_atom": 28}, "notes_on_the_results": {"notes": ["By their coarse meshes of k-points, the list's energies can be several meV off.", "The magnetic order is undecided, since the lowest states are too close to rank with confidence. One of them has opposed spins and no net moment, and the values are for another.", "No state is clearly lower than this one, of those found from 17 collinear starts. The list's distances and energies, per magnetic atom, are from rougher runs with fewer k-points, on the structure relaxed from parallel spins. With the full k-points, and relaxed only where that promised a gain, the best other state lies 1.1 meV per magnetic atom lower. That is so slight that parallel spins are shown by convention. The gap depends on the order: in r²SCAN and on the same k-points, another state, with opposed spins and no net moment, has a gap of 0.24 eV. The list leaves out further states, from +1.5 up. The atoms that count as magnetic here are 3/11 of the Cu.", "Without a U, the gap in r²SCAN of a compound with moments on an open d shell can be several times too narrow."]}}